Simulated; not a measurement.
{"formula": "(NH4)2Mg3(SO4)3(OH)2·2H2O", "space_group": "Cmc2_1", "property": "point defect", "of": {"defect": "interstitial O"}, "method": {"name": "r²SCAN+rVV10 supercell at one k-point, searched from several starting structures in PBEsol, corrected for its size, and set against HSE06's band edges", "program": "VASP 6.6.1, with our DFT code for the band edges and the permittivity, and pydefect 0.10.1 for the correction"}, "notes": ["Charges from +2 to −2 were calculated, in a supercell of 152 atoms whose images lie 9.7 Å apart. There, at one mean-value k-point, away from Γ, VASP relaxed 15 defect structures with PBEsol, and then, with r²SCAN+rVV10, the best at each charge that the defect held. A relaxation stops, often at its first step in the second functional, once it is predicted to gain under 4 meV more in the first or 8 meV in the second, and that gain is counted. One that runs out of steps may have up to 50 meV left. The size correction (after Kumagai and Oba) uses a static permittivity of 5.7 to 8.6 by axis.", "Only its likeliest places were calculated, so a lower one may have been missed. Only the nearest neighbours are listed, so longer bonds may be left out.", "The remaining notes are on the crystal's structure and ground state.", "The gap in r²SCAN+rVV10 is typically 20 to 30% too narrow, by our tests."], "caution": "Some of these results are doubtful; see the notes after them.", "structure": {"cell": {"a": 17.955, "b": 7.447, "c": 9.773}, "sites": [["N", "8b", 0.1943, 0.0357, 0.0023], ["H", "4a", 0, 0.1958, 0.5068], ["H", "4a", 0, 0.473, 0.7565], ["H", "8b", 0.084, 0.1664, 0.7125], ["H", "8b", 0.1631, 0.2575, 0.7113], ["H", "8b", 0.1571, 0.0532, 0.5458], ["H", "8b", 0.219, 0.0207, 0.4177], ["H", "8b", 0.1677, 0.1528, 0.9777], ["H", "8b", 0.2354, 0.059, 0.0731], ["Mg", "4a", 0, 0.1984, 0.26], ["Mg", "8b", 0.085, 0.4602, 0.5432], ["S", "4a", 0, 0.1879, 0.939], ["S", "8b", 0.1725, 0.2994, 0.2694], ["O", "4a", 0, 0.0772, 0.8125], ["O", "4a", 0, 0.0707, 0.0606], ["O", "4a", 0, 0.3074, 0.4555], ["O", "4a", 0, 0.4531, 0.1753], ["O", "8b", 0.0672, 0.3026, 0.9363], ["O", "8b", 0.1136, 0.1605, 0.2592], ["O", "8b", 0.1189, 0.2325, 0.6549], ["O", "8b", 0.1605, 0.4091, 0.3931], ["O", "8b", 0.1711, 0.413, 0.1447], ["O", "8b", 0.2455, 0.209, 0.279]], "relaxed_in": "r²SCAN+rVV10", "starting_structure": "a measured one from the Crystallography Open Database"}, "values": {"stable_charges": null, "transition_levels": null, "formation_energy_with_fermi_level_at_valence_band_top_eV": null, "formation_energy_with_fermi_level_in_mid_gap_eV": null}, "ground_state": {"method": "r²SCAN+rVV10", "program": "our DFT code", "energy_above_hull_meV_per_atom": 0, "magnetic_order": "none"}, "notes_on_the_results": {"notes": ["The band edges are HSE06's, by our DFT code, 7.2 eV apart. Aligned by the mean electrostatic potential, HSE06's valence-band top lies 0.84 eV below r²SCAN+rVV10's, and its conduction-band bottom 0.48 eV above r²SCAN+rVV10's, whose gap is 5.91 eV with the supercell's settings. Unless it is said below, a deep level stays put while those edges move, so its depth changes by that edge's shift.", "The defect's levels aren't settled, since at a charge of +2, +1 and −1 a run didn't finish or didn't settle.", "The study goes on without counting those runs of the defect, so none of the numbers below is settled. That leaves no calculated state at a charge of +2 and +1, though one there may be stable. It may lie far lower, so any formation energy below may be far too high, and any charge beyond those that were calculated is a guess. As the Fermi level rises through the gap, the defect's charge goes from 0 to −1, then −2. (0/−1) isn't settled: it comes out 3.05 eV above the valence-band top and 4.18 eV below the conduction-band bottom, but would move towards the trapped hole's level by as much as that one is too deep. The crossing (0/−2) doesn't depend on that, and lies 3.86 eV above the valence-band top. (−1/−2) lies 4.67 eV above the valence-band top and 2.56 eV below the conduction-band bottom: its hole traps itself on a pair of O that were 2.26 Å apart. That comes from the closed shell's own orbital, counted from the band edge, which avoids the self-interaction that spreads such a carrier. This level moves with that edge, so HSE06's shift is no part of its depth.", "At a charge of −2, it has 1 H at 1.55 Å, 1 S at 1.59 Å and 1 Mg at 2.15 Å, and 2 O atoms have moved 1.0 to 1.1 Å off their sites. At a charge of 0, it has 1 O at 1.45 Å and 1 S at 1.58 Å, and one O atom has moved 1.0 Å away from it. At a charge of −1 the defect has the trapped hole. It is shared by two O, which close from 2.26 to 2.00 Å and hold 58% and 36% of its orbital. Farther out, one O at 3.29 Å moves most, by 0.59 Å.", "Formation energy, not settled: 4.11 eV with the Fermi level in mid-gap (4.67 eV at the valence-band top and −2.07 eV at the conduction-band bottom), with a chemical potential, counted from the element at 0 K, of −2.34 eV for O, in equilibrium with elemental S, solid Mg(OH)₂ from the Materials Project, solid MgSO₄·H₂O from the Materials Project and solid MgSO₄·7H₂O from the Materials Project. By these energies the crystal can't form from H₂, N₂ and O₂ at 1000 K and 1 bar (−0.71 eV for H, −1.03 eV for N and −1.10 eV for O), so the growth that needs the least of those gases is taken, whether or not it is the best. Where the energy is below zero, the defect would form until it had moved the Fermi level.", "At a charge of −1 the defect can capture an electron from the conduction-band bottom, which frees 2.56 eV. Its luminescence isn't settled, since its levels aren't, so these numbers are only for information. The atoms then move, by 4.8 amu^½ Å in mass-weighted distance, and give 2.17 eV to phonons, so the emission peaks at 0.39 eV. Of that relaxation, 0.52 eV is the correction for the cell's size, mostly for the ions' polarisation beyond it. The motion and its forces are only those within the cell. By the forces that set off that motion, the phonons' mean energy is 114 meV, and so the Huang–Rhys factor is 19. That makes the band 1.17 eV wide at half its height in the cold, and 1.19 eV at 300 K. The two states' parabolas cross 0.02 eV up, which is the classical barrier to capture without light. Any error in HSE06's gap passes into these energies.", "At a charge of +2, +1 and −1 at least one starting structure didn't settle, or rearranged the whole cell, and is left out."], "on_the_method": {"known_error": "This sort of defect wasn't checked systematically, but donors' levels deeper than 0.1 eV were 0.4 eV from measured ones on average, and anion vacancies' 0.6 eV; formation energies were 0.5 eV off for Schottky and Frenkel pairs, nearly all in halides, and a like calculation of neutral oxygen vacancies was 0.8 eV off."}}, "run_times": {"this_property": ["Our DFT code, r²SCAN single point, 2 runs (76 atoms): 16 s (3×3×3 k-mesh) and 31 s (72 k-points) on 16 vCPUs (AMD EPYC).", "Our DFT code, r²SCAN single point with band energies, 4 runs (76 atoms): from 21 s (3×3×3 k-mesh, bands at 10 k-points) to 41 s (3×3×3 k-mesh, bands at 34 k-points) on 16 vCPUs, summing to 2.0 min.", "Our DFT code, HSE06 single point with band energies (76 atoms, 12 k-points, bands at 1 k-point): 2.6 min on 32 vCPUs (Intel Xeon).", "Our DFT code, r²SCAN DFPT Γ-point phonons, permittivity and Born charges with their ground state (76 atoms, 3×3×3 k-mesh, further k-points of its own for the field's response): 18 min on 16 vCPUs (Intel Xeon).", "pydefect, finite-size charge corrections, 11 runs: 2 to 15 s each on 4 vCPUs, summing to 50 s.", "Its runs, timed or not, include those on the perfect crystal, and any on an element, but not those behind its hull of competing phases."]}}